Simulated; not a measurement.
{"formula": "Ag2CuPS4", "space_group": "I-4", "property": "vacancy", "of": {"defect": "Cu vacancy", "charge": 0}, "method": {"name": "r²SCAN supercell, relaxed in a fixed cell", "program": "dft", "known_error": "In 25 pure metals the vacancy's energy was 0.3 eV from the measured one on average and up to 1.1 eV off, and five vacancies other than O's in compounds with a gap were 0.2 to 1.1 eV too low; no alloy or metallic compound was checked, and of magnetic compounds only two oxides, whose O vacancies were 0.3 and 0.9 eV too high."}, "notes": ["It is in a supercell of 64 atoms that repeats every 11.3 Å.", "In the compound the chemical potential of Cu is at most its element's, and wherever it is lower, the vacancy costs less by as much.", "This functional tends to spread holes that may really be localised, with a distortion and a deep level, and no starting structure was made to localise a single one.", "Only the neutral defect was calculated, though in a crystal with a gap a charged one may cost less.", "The remaining notes are on the crystal's structure and ground state.", "r²SCAN puts Cu's and Ag's filled d levels too high, so such a compound's gap is typically 0.6 to 1.1 eV too narrow, and can close."], "caution": "Some of these results are doubtful; see the notes after them.", "structure": {"cell": {"a": 5.645, "c": 10.004}, "sites": [["Ag", "2a", 0, 0, 0], ["Ag", "2c", 0, 0.5, 0.25], ["Cu", "2b", 0, 0, 0.5], ["P", "2d", 0, 0.5, 0.75], ["S", "8g", 0.1927, 0.27, 0.6307]], "relaxed_in": "r²SCAN", "starting_structure": "a calculated one from the Alexandria database"}, "values": {"formation_energy_with_its_atom_put_in_its_element_eV": 0.62, "the_same_with_no_atom_moved_eV": 0.97, "element_as": "fcc Cu (space group Fm-3m)", "change_of_net_moment_muB": null}, "ground_state": {"method": "r²SCAN", "program": "dft", "energy_above_hull_meV_per_atom": 7, "magnetic_order": "none"}, "notes_on_the_results": {"notes": ["Relaxing moves the nearest atoms: 4 S by 0.12 Å inwards.", "It has no moment in this cell, where both spins share an odd number of electrons equally, though a lone vacancy would have at least one unpaired. The crystal's gap in r²SCAN is 1.51 eV, and the vacancy leaves 1.0 holes in the valence band or near it. Electrons or holes crowd the band of so small a cell, and an estimate of that, 0.13 eV, has been taken off the energy. Even so, the vacancy's energy can lie 0.5 eV from a lone one's.", "A learned potential (PET-OMat) gave DFT its first guess, and found no other low minimum by pushing the atoms around this vacancy."]}, "run_times": {"this_property": ["The learned potential PET-OMat, relaxations of a supercell with a vacancy (63 atoms, 1 defect position): 46 s on 16 vCPUs (AMD EPYC).", "r²SCAN relaxation in a fixed cell, 2 runs (9 k-points, 4 steps): 18 s (64 atoms) and 65 s (63 atoms) on 16 vCPUs.", "r²SCAN single point, 4 runs (63 atoms): from 15 s (9 k-points) to 42 s (9 k-points, spin-polarised) on 16 vCPUs, summing to 2.0 min.", "r²SCAN single point, 2 runs (8 atoms): 16 s (72 k-points) and 20 s (128 k-points) on 4 vCPUs (Intel Xeon).", "Together these used 69 vCPU-minutes.", "Its runs, timed or not, include those on the perfect crystal, but not any shared ones behind its element's energy."]}}